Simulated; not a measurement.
{"formula": "WAl4", "space_group": "Cm", "property": "relaxed structure and ground state", "method": {"name": "r²SCAN", "program": "dft", "spin_orbit_shift_from": {"band gap": "r²SCAN+SOC", "formation energy": "r²SCAN+SOC"}, "in_general": "The crystal is relaxed with density functional theory in a plane-wave PAW code, using r²SCAN, a meta-GGA functional, with spin. DFT starts from a learned potential's guess (PET-MAD or PET-OMat) where that lies near the starting structure, and from the starting structure too where the guess goes far. A few collinear magnetic orders are tried wherever a moment survives, and the relaxation keeps the starting symmetry unless such an order lowers it. All this is at 0 K, for perfectly ordered crystals, without zero-point energy, spin–orbit coupling, a Hubbard U or long-range dispersion forces."}, "values": {"volume_Å3_per_atom": 15.85, "density_g_per_cm3": 6.12, "formation_energy_eV_per_atom": -0.154, "cohesive_energy_eV_per_atom": 4.62, "band_gap_eV": 0.0, "formation_energy_with_spin_orbit_eV_per_atom": -0.143, "band_gap_with_spin_orbit_eV": 0.0, "magnetic_order": "none"}, "structure": {"cell": {"a": 5.242, "b": 17.69, "c": 5.201, "beta": 99.76}, "sites": [["W", "2a", 0, 0, 0], ["W", "4b", 0.1609, 0.3634, 0.6634], ["Al", "2a", 0.4862, 0, 0.8404], ["Al", "2a", 0.8431, 0, 0.4791], ["Al", "4b", 0.1749, 0.1181, 0.7762], ["Al", "4b", 0.2986, 0.2341, 0.4129], ["Al", "4b", 0.3165, 0.3753, 0.1872], ["Al", "4b", 0.3359, 0.0769, 0.3029], ["Al", "4b", 0.4671, 0.2496, 0.9212]], "relaxed_in": "r²SCAN", "starting_structure": "a calculated one from the Materials Project", "before_relaxation": {"space_group": "Cm", "cell": {"a": 5.238, "b": 17.684, "c": 5.199, "beta": 99.7}, "sites": [["W", "2a", 0, 0, 0], ["W", "4b", 0.1607, 0.3634, 0.6632], ["Al", "2a", 0.486, 0, 0.8409], ["Al", "2a", 0.8436, 0, 0.4792], ["Al", "4b", 0.1753, 0.1183, 0.7773], ["Al", "4b", 0.2987, 0.2342, 0.4128], ["Al", "4b", 0.3148, 0.3754, 0.1868], ["Al", "4b", 0.3345, 0.077, 0.3039], ["Al", "4b", 0.4672, 0.2497, 0.9216]]}}, "notes_on_the_results": {"notes": ["Relaxed WAl₄: space group Cm, 15 atoms in the primitive cell, 15.85 Å³ per atom, 6.12 g/cm³", "Neighbours: W1 has 10 Al at 2.55 to 2.81 Å and 2 W at 3.32 Å. W2 has 11 Al at 2.54 to 2.82 Å and 1 W at 3.32 Å. Al1 and Al2 have 9 Al at 2.64 to 3.19 Å and 4 W at 2.68 to 2.82 Å. Al3 has 3 W (1 at 2.63, 1 at 2.68 and 1 at 2.73 Å) and 9 Al at 2.64 to 3.31 Å. Al4 has 9 Al at 2.66 to 3.24 Å and 2 W at 2.73 and 2.79 Å. Al5 has 3 W (1 at 2.66, 1 at 2.72 and 1 at 2.74 Å) and 10 Al at 2.67 to 3.31 Å. Al6 has 2 W at 2.54 and 2.55 Å and 10 Al at 2.72 to 3.19 Å [distorted icosahedron]. Al7 has 9 Al at 2.62 to 3.05 Å and 2 W at 2.70 and 2.77 Å.", "Formation energy: −0.154 eV per atom, from bcc W (space group Im-3m) and fcc Al (space group Fm-3m).", "Cohesive energy: 4.62 eV per atom, from free atoms. The elements' own are W 7.97, Al 3.59. The calculated values leave out spin–orbit coupling, which lowers the cohesive energy of this crystal by 0.08 eV per atom, to 4.54. That estimate combines the change in its formation energy with those in the elements' own cohesive energies.", "Magnetism: no moments. No lower state came from starting with parallel or opposed spins.", "Band gap (r²SCAN): none, so it is a metal. The density of states at the Fermi level, averaged over about 0.1 eV, is 0.33 per eV per atom.", "In r²SCAN it is a metal with spin–orbit coupling and without it. The coupling lowers the density of states at the Fermi level by 0.02 per eV per atom, to 0.31.", "In r²SCAN the coupling raises the formation energy by 0.011 eV per atom, to −0.143."]}, "run_times": {"this_calculation": ["r²SCAN single point, 5 runs (15 atoms): from 17 s (162 k-points, light settings) to 21 s (160 k-points, light settings) on 4 vCPUs (AMD EPYC), summing to 98 s.", "r²SCAN single point, 8 runs: from 9 s (15 atoms, 162 k-points, spin-polarised, light settings) to 24 s (30 atoms, 80 k-points, spin-polarised, light settings) on 16 vCPUs (AMD EPYC), summing to 2.1 min.", "r²SCAN relaxation (15 atoms, 216 k-points, 6 steps): 12 s on 16 vCPUs (AMD EPYC).", "r²SCAN single point with band energies (15 atoms, 224 k-points, bands at 346 k-points): 26 s on 16 vCPUs (AMD EPYC).", "r²SCAN single point with density of states (15 atoms, 108 k-points, 864-point k-mesh for the density of states): 15 s on 16 vCPUs (AMD EPYC).", "r²SCAN+SOC single point with density of states (15 atoms, 108 k-points, 864-point k-mesh for the density of states): 49 s on 16 vCPUs (AMD EPYC).", "Together these used 67 vCPU-minutes."]}}